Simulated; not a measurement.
{"formula": "NaCuCd2F8", "space_group": "Cmmm", "property": "band gap", "method": {"name": "HSE06, without phonons or spin–orbit coupling", "program": "dft", "known_error": "In our tests on 44 magnetic insulators of 3d metals, HSE06 missed the measured gap, mostly an edge of absorption, by 0.7 eV on average, and was usually too wide."}, "notes": ["Whether the gap is direct is judged in the zone of the magnetic cell, which is twice as large as the crystal's primitive cell and folds its bands.", "Excitations within a partly filled d shell can absorb light far below this gap.", "The remaining notes are on the crystal's structure and ground state.", "r²SCAN can choose the wrong magnetic order, or give one to a crystal that really has none."], "structure": {"cell": {"a": 6.941, "b": 6.958, "c": 6.798}, "sites": [["Na", "2a", 0, 0, 0], ["Cu", "2d", 0, 0, 0.5], ["Cd", "4l", 0, 0.5, 0.2531], ["F", "4g", 0.3075, 0, 0], ["F", "4h", 0.2771, 0, 0.5], ["F", "8n", 0, 0.184, 0.2955]], "relaxed_in": "r²SCAN", "starting_structure": "a calculated one from the Alexandria database"}, "values": {"band_gap_eV": 3.26, "gap_type": "direct", "least_direct_gap_eV": 3.26}, "ground_state": {"method": "r²SCAN", "program": "dft", "energy_above_hull_meV_per_atom": 33, "band_gap_eV": 1.62, "magnetic_order": "antiferromagnetic"}, "run_times": {"this_property": ["HSE06 single point with band energies (24 atoms, 30 k-points, bands at 7 k-points, spin-polarised): 73 s on 16 vCPUs (Intel Xeon)."]}}